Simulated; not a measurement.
{"formula": "SrGa3Sn", "space_group": "Imm2", "property": "Bader charges", "method": {"name": "r²SCAN, with Bader's analysis of the density", "program": "our DFT code", "known_error": "In our tests on over 100 crystals, our DFT code's and VASP's mean charges of an element differed by 0.01 e in the median, and by about 0.3 e at most, in perchlorates, where our DFT code's match a calculation with all the electrons."}, "notes": ["Sites are numbered by element in the order of the structure's list, and are given only where an element's atoms differ by 0.05 e or more.", "A Bader charge is not an oxidation state: in a salt it's usually smaller, and in an alloy it also counts how the atoms share the space.", "Our own script averages the atoms' charges, and gives any maximum of the density on a bond between two like atoms of a non-metal or metalloid to those atoms.", "Electrons between the atoms, as in an electride, count as an atom's unless the density has a maximum there.", "The values leave out spin–orbit coupling.", "The remaining notes are on the crystal's structure and ground state.", "r²SCAN puts grey tin, the reference for Sn, about 0.1 eV per atom too far below white tin, the metal (against the real difference in Mehl et al., arXiv:2010.07168). So a metal's formation energy can be about 0.1 eV too high for each Sn atom, as our fit to measured intermetallics also finds, with a wide scatter. That changes its energy above the hull only where elemental Sn is a competing phase."], "structure": {"cell": {"a": 4.559, "b": 4.924, "c": 10.602}, "sites": [["Sr", "2a", 0, 0, 0], ["Ga", "2a", 0, 0, 0.3645], ["Ga", "2b", 0, 0.5, 0.2664], ["Ga", "2b", 0, 0.5, 0.7503], ["Sn", "2a", 0, 0, 0.6185]], "relaxed_in": "r²SCAN", "starting_structure": "a calculated one from the Alexandria database"}, "values": {"mean_charges_e": {"Sr": 1.42, "Ga": -0.28, "Sn": -0.57}, "charges_of_unlike_sites_e": {"Ga1": -0.32, "Ga2": -0.26, "Ga3": -0.26}, "mean_basin_volumes_Å3": {"Sr": 20.7, "Ga": 22.5, "Sn": 31.0}}, "ground_state": {"method": "r²SCAN", "program": "our DFT code", "energy_above_hull_meV_per_atom": 58, "magnetic_order": "none"}, "run_times": {"this_property": ["Our DFT code, r²SCAN single point with Bader charges (5 atoms, 864 k-points): 39 s on 4 vCPUs (AMD EPYC)."]}}